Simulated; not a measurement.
{"formula": "LaMgSi", "space_group": "P4/nmm", "property": "Bader charges", "method": {"name": "r²SCAN, with Bader's analysis of the density", "program": "our DFT code", "known_error": "In our tests on over 100 crystals, our DFT code's and VASP's mean charges of an element differed by 0.01 e in the median, and by about 0.3 e at most, in perchlorates, where our DFT code's match a calculation with all the electrons."}, "notes": ["A Bader charge is not an oxidation state: in a salt it's usually smaller, and in an alloy it also counts how the atoms share the space.", "Our own script averages the atoms' charges, and gives any maximum of the density on a bond between two like atoms of a non-metal or metalloid to those atoms.", "Electrons between the atoms, as in an electride, count as an atom's unless the density has a maximum there.", "The remaining notes are on the crystal's structure and ground state.", "r²SCAN can give a metal moments that are too large, or that the real one lacks, and can choose the wrong order."], "values": {"mean_charges_e": {"La": 1.15, "Mg": 1.49, "Si": -2.64}, "mean_basin_volumes_Å3": {"La": 27.0, "Mg": 6.9, "Si": 39.2}}, "structure": {"origin_choice": 2, "cell": {"a": 4.348, "c": 7.738}, "sites": [["La", "2c", 0.25, 0.25, 0.3524], ["Mg", "2a", 0.75, 0.25, 0], ["Si", "2c", 0.25, 0.25, 0.7759]], "relaxed_in": "r²SCAN", "starting_structure": "a calculated one from the Alexandria database"}, "ground_state": {"method": "r²SCAN", "program": "our DFT code", "energy_above_hull_meV_per_atom": 26, "magnetic_order": "ferromagnetic"}, "run_times": {"this_property": ["Our DFT code, r²SCAN single point with Bader charges (6 atoms, 576 k-points, spin-polarised): 61 s on 4 vCPUs (Intel Xeon)."]}}